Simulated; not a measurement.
{"formula": "Hf2TiPtN", "space_group": "P4/mmm", "property": "Bader charges", "method": {"name": "r²SCAN, with Bader's analysis of the density", "program": "our DFT code", "known_error": "In our tests on over 100 crystals, our DFT code's and VASP's mean charges of an element differed by 0.01 e in the median, and by about 0.3 e at most, in perchlorates, where our DFT code's match a calculation with all the electrons."}, "notes": ["A Bader charge is not an oxidation state: in a salt it's usually smaller, and in an alloy it also counts how the atoms share the space.", "Our own script averages the atoms' charges, and gives any maximum of the density on a bond between two like atoms of a non-metal or metalloid to those atoms.", "Electrons between the atoms, as in an electride, count as an atom's unless the density has a maximum there.", "The values leave out spin–orbit coupling."], "caution": "The crystal's structure or ground state is in some doubt; see the notes after the results.", "values": {"mean_charges_e": {"Hf": 1.71, "Ti": 1.41, "Pt": -2.75, "N": -2.08}, "mean_basin_volumes_Å3": {"Hf": 13.2, "Ti": 10.4, "Pt": 29.9, "N": 11.1}}, "structure": {"cell": {"a": 4.359, "c": 4.096}, "sites": [["Hf", "2e", 0, 0.5, 0.5], ["Ti", "1a", 0, 0, 0], ["Pt", "1c", 0.5, 0.5, 0], ["N", "1b", 0, 0, 0.5]], "relaxed_in": "r²SCAN", "starting_structure": "a calculated one from the Alexandria database"}, "ground_state": {"method": "r²SCAN", "program": "our DFT code", "energy_above_hull_meV_per_atom": 98, "magnetic_order": "antiferromagnetic", "kind_of_order_is_decided_in_this_method": false}, "notes_on_the_results": {"notes": ["The remaining notes are on the crystal's structure and ground state.", "The magnetic order is undecided, since the lowest states are too close to rank with confidence. Only some starts reach its moments, and DFT often gives such a metal moments that the real one lacks, so this one's may not be real.", "Spin–orbit coupling takes the ground state's density of states at the Fermi level from 0.42 to 0.52 per eV per atom."]}, "run_times": {"this_property": ["Our DFT code, r²SCAN single point with Bader charges (10 atoms, 600 k-points, spin-polarised): 38 s on 16 vCPUs (AMD EPYC)."]}}